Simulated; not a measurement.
{"formula": "CeRuPO", "space_group": "P4/nmm", "property": "a calculation that gave no result", "of": {"calculation": "magnetocrystalline anisotropy", "settings": {"functional": "r2SCAN", "self-consistent": false}}, "method": {"name": "magnetocrystalline anisotropy, for the crystal as relaxed in r²SCAN", "program": "dft"}, "notes": ["The remaining notes are on the crystal's structure and ground state.", "r²SCAN leaves the 4f electron of trivalent Ce at the Fermi level, which can make an insulator a metal. A partly filled 4f shell has several states in r²SCAN, and a calculation can end in one that is up to 0.1 eV per atom above the lowest.", "r²SCAN can give a metal moments that are too large, or that the real one lacks, and can choose the wrong order."], "structure": {"origin_choice": 2, "cell": {"a": 4.004, "c": 8.097}, "sites": [["Ce", "2c", 0.25, 0.25, 0.3502], ["Ru", "2a", 0.75, 0.25, 0], ["P", "2c", 0.25, 0.25, 0.8565], ["O", "2b", 0.75, 0.25, 0.5]], "relaxed_in": "r²SCAN", "starting_structure": "a calculated one from the Materials Project"}, "ground_state": {"method": "r²SCAN", "program": "dft", "energy_above_hull_meV_per_atom": 0, "magnetic_order": "ferromagnetic"}, "notes_on_the_results": {"notes": ["The anisotropy is not settled, since the spins' response to spin–orbit coupling could not be solved."]}, "run_times": {"this_calculation": ["r²SCAN single point with force-theorem magnetic anisotropy, stopped by an error (8 atoms, 405 k-points, spin-polarised): 28 s on 16 vCPUs (AMD EPYC)."]}}